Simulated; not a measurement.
{"material": "amorphous SiO₂/largely crystalline HfO₂ with an oxide layer of 75% Sr and 25% Ca", "family": "dipole layers between amorphous silica and largely crystalline hafnia", "design": {"dopant": "Sr", "codopant": "Ca", "share": 25}, "added_cations_1e14_per_cm2": {"Ca": 1.81, "Sr": 5.44}, "method": "Learned potentials made this structure. NEP89 quenched the two films, and PET-MAD relaxed them, and then, with every mass set to 25 u, melted the middle of the stack at 5000 K, held it at 3200 K for 4.5 ps, cooled it to 1400 K in 9 ps and then to 100 K, and relaxed it. r²SCAN at 500 eV (PAW, Γ point, dipole correction) then relaxed it for up to 12 steps, towards 0.12 eV/Å. Atoms tagged 0 stayed where the potentials put them, and those tagged 2 moved as one body. The undoped stacks' and crystalline oxides' values were calculated beforehand in the DFT code, with the same PAW files. A threshold shift is the vacuum step of a blank, which is the same stack with a layer of HfO₂, less this stack's.", "check_against_measurements": "This method missed its check: for six elements, differences between mean shifts were 0.32 V off, where 0.25 was allowed and predicting no change gives 0.44. That supports a large change's direction, and not its size. The other quantities are unchecked. No measured shift was compared for Ca. Measured with Sr alone, in other stacks: the most negative of five caps of unknown dose (Kirsch et al., Applied Physics Letters, 2008), whose shifts were 0.25 to 0.6 V in size (Sivasubramani et al., VLSI Symposium 2007).", "limits": "There is no silicon channel, gate metal or fixed charge, and the layer was put at the interface by hand. The potentials have no explicit long-range electrostatics. PET-MAD's energies favour large dipoles more than r²SCAN's do, so it probably exaggerates differences between layers. The slab's free faces can set its gap. The melt's height is fixed by an assumed volume for each oxide, which the added thickness mostly repeats.", "note": "This is one small glass. Its step scatters from glass to glass by 0.6 to 1.2 V, depending on the layer, so only the mean of many is a prediction. A state's shares are as the DFT code divides it among the atoms, and another division would give other shares.", "zero_of_the_shifts": "The blank only adds HfO₂ to HfO₂, which should shift nothing, yet its vacuum step lies 0.26 ± 0.05 V from that of the stack with no layer, for an unknown cause. So the zero of these shifts is unsure by about that much, and those from the blank were mostly more negative than the measured ones.", "threshold_shift_of_all_cells_V": {"mean": -1.085, "standard_error": 0.088, "cells": 127, "mean_from_the_stack_with_no_layer": -0.816}, "r2SCAN": {"vacuum_step_hafnia_less_silica_eV": -1.009, "slab_gap_eV": 4.303, "highest_filled_state_shares": {"Si": 0.05, "O": 0.94, "Hf": 0.0, "Sr": 0.01, "Ca": 0.0}, "lowest_empty_state_shares": {"Si": 0.02, "O": 0.48, "Hf": 0.45, "Sr": 0.03, "Ca": 0.02}, "threshold_shift_V": -1.012, "largest_force_left_eV_per_angstrom": 0.097, "dopants": {"Ca": {"effective_coordination_number": 4.28, "oxygen_bond_angstrom": 2.249, "share_of_its_oxygens_on_Si": 0.89, "share_of_its_oxygens_on_Hf": 0.44}, "Sr": {"effective_coordination_number": 5.05, "oxygen_bond_angstrom": 2.505, "share_of_its_oxygens_on_Si": 0.63, "share_of_its_oxygens_on_Hf": 0.48}}, "Si_O_Si_bridges": 40, "oxygens_on_one_Si": 16, "O_O_bonds": 0}, "structure_from_the_learned_potentials": {"cell_angstrom": [10.5, 10.5, 29.0], "elements": "Si O O Si O O Si O O O O O O O O O O O Si Si O Si O O O O Si Si O O Si O O Si Si O Si O Si Si O O O O Si Si O O O O O O O Si Si O O O Si Si Si O O Si O O O Si O O O Si O Hf Hf O Hf O O O Hf O O Hf O O O O O O Hf Hf Hf O O O O Hf O Hf Hf O O Hf Hf O O Hf O Hf Hf O Hf O Hf O Hf O O O O O Hf O O Hf O O O Hf O O O O O O O O O O O Hf O Hf Sr Sr Sr O O Sr O Ca Ca Sr O O O O O Sr", "tags": "1101100101110010011011110110010001000101000001111001001000110110100010101112221221122122211212112222111212211222211211112211221211212112212211121111111111111111", "positions_angstrom": [[6.84, 0.431, 11.361], [3.684, 6.698, 9.842], [6.627, 9.704, 5.461], [9.63, 1.087, 11.016], [7.28, 5.876, 15.027], [6.718, 4.893, 7.655], [4.509, 2.993, 8.368], [5.874, 2.952, 9.236], [7.6, 8.615, 7.752], [9.931, 0.536, 12.565], [5.579, 5.386, 11.279], [6.868, 9.894, 10.1], [5.556, 5.339, 5.317], [1.045, 4.351, 5.978], [5.355, 1.112, 11.455], [8.348, 3.036, 8.318], [1.243, 9.675, 5.592], [7.771, 4.576, 10.207], [1.412, 6.685, 14.237], [0.204, 8.68, 6.368], [4.632, 7.558, 12.145], [8.776, 10.496, 13.683], [3.8, 10.123, 10.07], [8.126, 6.102, 12.174], [4.457, 6.346, 7.437], [8.05, 1.498, 11.025], [5.039, 6.852, 10.781], [7.862, 9.688, 6.537], [9.864, 2.401, 6.281], [0.106, 2.326, 10.77], [4.021, 10.445, 8.477], [7.293, 3.114, 5.869], [2.915, 6.08, 5.344], [1.397, 3.051, 9.989], [3.371, 5.82, 8.5], [4.822, 3.277, 6.788], [7.117, 3.914, 8.898], [0.313, 6.705, 15.508], [1.555, 5.878, 6.234], [7.126, 4.946, 11.69], [3.652, 4.265, 8.917], [3.831, 10.454, 5.357], [1.917, 5.953, 7.815], [3.85, 1.557, 8.567], [6.113, 4.17, 6.316], [3.703, 0.925, 11.188], [6.233, 7.437, 9.809], [7.363, 6.053, 17.702], [7.429, 10.186, 12.734], [1.891, 1.73, 6.21], [5.171, 9.845, 7.496], [2.696, 2.129, 10.608], [8.015, 0.734, 7.026], [0.844, 2.901, 6.714], [6.914, 5.1, 16.386], [9.223, 9.119, 5.859], [2.683, 10.059, 7.642], [0.941, 3.118, 8.328], [10.294, 8.921, 9.515], [7.341, 8.52, 9.364], [2.395, 0.167, 6.155], [0.594, 6.668, 12.885], [9.408, 9.225, 14.515], [8.362, 2.306, 6.847], [0.835, 8.156, 10.396], [4.749, 7.971, 5.438], [0.517, 7.113, 5.976], [4.431, 6.442, 5.823], [8.863, 8.098, 9.808], [0.293, 8.938, 7.975], [9.964, 10.459, 9.925], [5.069, 9.499, 5.896], [7.43, 4.087, 19.638], [6.125, 2.265, 19.523], [8.734, 7.486, 18.421], [3.623, 9.144, 21.863], [4.74, 7.395, 22.152], [6.105, 0.392, 23.624], [4.884, 7.462, 20.064], [3.621, 5.649, 21.864], [4.738, 0.394, 22.149], [0.066, 3.694, 14.892], [1.308, 0.243, 15.715], [7.404, 9.138, 23.253], [3.623, 2.146, 21.862], [2.13, 7.431, 19.78], [8.873, 5.641, 21.864], [6.149, 2.138, 21.666], [8.548, 0.388, 23.675], [4.778, 5.826, 18.211], [1.068, 5.524, 19.464], [2.155, 9.142, 23.257], [3.558, 7.422, 18.386], [3.299, 3.896, 23.676], [2.228, 8.71, 17.443], [10.234, 3.878, 20.056], [8.548, 3.887, 23.674], [4.737, 3.897, 22.15], [8.552, 7.39, 23.681], [7.4, 2.138, 23.25], [0.984, 9.199, 19.425], [7.958, 3.84, 16.592], [2.225, 3.728, 19.304], [2.152, 2.144, 23.252], [0.901, 8.897, 15.94], [0.856, 3.895, 23.626], [8.874, 9.138, 21.863], [6.133, 9.071, 19.483], [5.398, 4.526, 16.24], [9.992, 7.39, 22.155], [9.988, 3.89, 22.151], [0.903, 9.133, 21.673], [7.403, 5.639, 23.253], [10.273, 0.303, 20.027], [6.228, 5.697, 19.605], [3.304, 7.397, 23.683], [1.032, 2.017, 19.555], [7.803, 1.832, 18.59], [4.836, 8.948, 17.961], [5.393, 0.396, 19.993], [6.151, 9.136, 21.669], [6.111, 7.39, 23.626], [3.843, 4.021, 17.875], [4.927, 3.968, 19.994], [6.106, 3.893, 23.624], [2.152, 5.645, 23.256], [2.151, 0.383, 19.146], [0.899, 2.138, 21.668], [7.43, 7.348, 19.916], [1.106, 4.678, 16.186], [6.15, 5.64, 21.668], [2.314, 5.772, 17.749], [0.9, 5.638, 21.67], [10.225, 5.286, 17.883], [7.664, 9.153, 18.175], [3.298, 0.396, 23.674], [8.872, 2.137, 21.86], [4.83, 2.279, 17.987], [0.861, 7.389, 23.631], [0.857, 0.394, 23.625], [10.134, 7.328, 19.899], [8.924, 3.58, 18.387], [2.119, 8.152, 14.451], [9.988, 0.389, 22.151], [10.192, 5.989, 10.74], [8.935, 0.45, 17.057], [1.341, 1.793, 13.883], [2.989, 0.446, 12.532], [10.432, 2.302, 17.92], [2.493, 8.593, 11.957], [8.517, 1.178, 14.723], [8.376, 3.376, 14.389], [8.917, 7.027, 13.974], [4.958, 5.467, 13.893], [1.45, 4.511, 10.542], [2.562, 3.326, 16.486], [6.876, 3.86, 12.828], [10.218, 8.848, 17.715], [2.396, 5.466, 14.654], [3.487, 0.411, 17.152]]}, "structure_after_r2SCAN": {"cell_angstrom": [10.5, 10.5, 29.0], "elements": "Si O O Si O O Si O O O O O O O O O O O Si Si O Si O O O O Si Si O O Si O O Si Si O Si O Si Si O O O O Si Si O O O O O O O Si Si O O O Si Si Si O O Si O O O Si O O O Si O Hf Hf O Hf O O O Hf O O Hf O O O O O O Hf Hf Hf O O O O Hf O Hf Hf O O Hf Hf O O Hf O Hf Hf O Hf O Hf O Hf O O O O O Hf O O Hf O O O Hf O O O O O O O O O O O Hf O Hf Sr Sr Sr O O Sr O Ca Ca Sr O O O O O Sr", "tags": "1101100101110010011011110110010001000101000001111001001000110110100010101112221221122122211212112222111212211222211211112211221211212112212211121111111111111111", "positions_angstrom": [[6.765, 0.584, 11.232], [3.623, 6.78, 9.787], [6.627, 9.704, 5.461], [9.576, 1.209, 10.947], [6.911, 6.101, 14.811], [6.718, 4.893, 7.655], [4.509, 2.993, 8.368], [5.876, 2.953, 9.228], [7.6, 8.615, 7.752], [9.818, 0.612, 12.484], [5.502, 5.486, 11.108], [6.79, 10.084, 9.942], [5.556, 5.339, 5.317], [1.045, 4.351, 5.978], [5.284, 1.252, 11.375], [8.348, 3.036, 8.318], [1.243, 9.675, 5.592], [7.753, 4.611, 10.18], [1.163, 6.858, 14.135], [0.204, 8.68, 6.368], [4.536, 7.615, 12.111], [8.611, 10.627, 13.56], [3.762, 10.162, 10.075], [8.013, 6.165, 12.082], [4.457, 6.346, 7.437], [7.998, 1.635, 10.933], [4.965, 6.974, 10.721], [7.862, 9.688, 6.537], [9.864, 2.401, 6.281], [0.074, 2.449, 10.797], [4.021, 10.445, 8.477], [7.293, 3.114, 5.869], [2.915, 6.08, 5.344], [1.366, 3.14, 9.973], [3.371, 5.82, 8.5], [4.822, 3.277, 6.788], [7.117, 3.914, 8.898], [0.018, 6.879, 15.356], [1.555, 5.878, 6.234], [7.009, 5.024, 11.6], [3.652, 4.265, 8.917], [3.831, 10.454, 5.357], [1.917, 5.953, 7.815], [3.85, 1.557, 8.567], [6.113, 4.17, 6.316], [3.644, 1.014, 11.139], [6.163, 7.614, 9.806], [6.975, 6.247, 17.479], [7.31, 10.278, 12.578], [1.891, 1.73, 6.21], [5.171, 9.845, 7.496], [2.656, 2.219, 10.555], [8.015, 0.734, 7.026], [0.844, 2.901, 6.714], [6.56, 5.301, 16.157], [9.223, 9.119, 5.859], [2.683, 10.059, 7.642], [0.941, 3.118, 8.328], [10.265, 9.05, 9.508], [7.298, 8.654, 9.352], [2.395, 0.167, 6.155], [0.371, 6.867, 12.773], [9.18, 9.362, 14.434], [8.362, 2.306, 6.847], [0.793, 8.286, 10.398], [4.749, 7.971, 5.438], [0.517, 7.113, 5.976], [4.431, 6.442, 5.823], [8.809, 8.289, 9.866], [0.293, 8.938, 7.975], [9.96, 10.621, 9.823], [5.069, 9.499, 5.896], [7.0, 4.283, 19.41], [5.717, 2.461, 19.297], [8.324, 7.687, 18.211], [3.181, 9.342, 21.628], [4.298, 7.594, 21.916], [5.663, 0.591, 23.389], [4.462, 7.656, 19.832], [3.179, 5.848, 21.628], [4.296, 0.593, 21.914], [-0.219, 3.881, 14.635], [0.998, 0.424, 15.51], [6.962, 9.336, 23.017], [3.181, 2.345, 21.626], [1.719, 7.617, 19.58], [8.431, 5.84, 21.628], [5.707, 2.337, 21.43], [8.106, 0.587, 23.439], [4.384, 6.029, 17.965], [0.652, 5.729, 19.248], [1.713, 9.341, 23.021], [3.147, 7.606, 18.18], [2.857, 4.095, 23.44], [1.822, 8.946, 17.319], [9.805, 4.073, 19.83], [8.106, 4.085, 23.438], [4.296, 4.096, 21.914], [8.111, 7.589, 23.445], [6.958, 2.336, 23.015], [0.582, 9.396, 19.209], [7.621, 4.058, 16.357], [1.801, 3.922, 19.079], [1.71, 2.343, 23.016], [0.553, 9.092, 15.758], [0.414, 4.093, 23.39], [8.432, 9.336, 21.628], [5.722, 9.27, 19.247], [5.057, 4.702, 16.028], [9.55, 7.588, 21.92], [9.546, 4.088, 21.915], [0.461, 9.332, 21.437], [6.961, 5.838, 23.017], [9.843, 0.501, 19.774], [5.815, 5.899, 19.374], [2.862, 7.596, 23.447], [0.618, 2.22, 19.331], [7.39, 2.036, 18.356], [4.448, 9.112, 17.728], [4.965, 0.592, 19.741], [5.709, 9.335, 21.433], [5.669, 7.589, 23.39], [3.462, 4.217, 17.664], [4.496, 4.168, 19.749], [5.664, 4.092, 23.388], [1.71, 5.844, 23.02], [1.747, 0.599, 18.965], [0.457, 2.337, 21.432], [7.014, 7.546, 19.692], [0.728, 4.832, 16.018], [5.708, 5.839, 21.432], [1.914, 5.962, 17.546], [0.459, 5.837, 21.434], [9.824, 5.476, 17.665], [7.264, 9.36, 17.964], [2.856, 0.595, 23.439], [8.43, 2.336, 21.624], [4.452, 2.486, 17.751], [0.419, 7.588, 23.396], [0.415, 0.593, 23.39], [9.714, 7.53, 19.683], [8.512, 3.779, 18.181], [1.889, 8.308, 14.384], [9.546, 0.588, 21.915], [10.129, 6.086, 10.672], [8.591, 0.633, 16.9], [1.198, 2.03, 13.762], [2.921, 0.574, 12.486], [10.036, 2.522, 17.682], [2.421, 8.736, 11.966], [8.28, 1.322, 14.553], [8.131, 3.503, 14.242], [8.651, 7.186, 13.849], [4.67, 5.542, 13.682], [1.433, 4.612, 10.496], [2.186, 3.475, 16.282], [6.655, 3.929, 12.693], [9.823, 9.03, 17.5], [2.111, 5.615, 14.538], [3.143, 0.591, 16.992]]}, "run_times": ["melt and quench of 2 cells with the learned potential PET-MAD, 64 runs (160 atoms): 2,532 to 5,174 s each on 4 vCPUs (AMD EPYC, Intel Xeon).", "r²SCAN relaxation, 127 runs (160 atoms): 103 to 1,049 s each on 16 vCPUs (AMD EPYC, Intel Xeon).", "HSE06 single point, 4 runs (160 atoms): 415 to 643 s each on 16 vCPUs (AMD EPYC)."]}